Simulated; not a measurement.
{"formula": "Ba4B11O20F", "space_group": "Cmc2_1", "property": "relaxed structure and ground state", "method": {"name": "PBE+D3", "program": "dft", "in_general": "The crystal is relaxed with density functional theory in a plane-wave PAW code, using PBE+D3, with spin. That is PBE, a GGA functional, with the D3(BJ) correction for dispersion forces. DFT starts from a learned potential's guess (PET-MAD or PET-OMat) where that lies near the starting structure, and from the starting structure too where the guess goes far. A few collinear magnetic orders are tried wherever a moment survives, and the relaxation keeps the starting symmetry unless such an order lowers it. All this is at 0 K, for perfectly ordered crystals, without zero-point energy, spin–orbit coupling or a Hubbard U."}, "structure": {"cell": {"a": 18.934, "b": 10.737, "c": 8.658}, "sites": [["Ba", "4a", 0, 0.0861, 0], ["Ba", "4a", 0, 0.325, 0.3698], ["Ba", "8b", 0.1739, 0.2505, 0.7065], ["B", "4a", 0, 0.3244, 0.7769], ["B", "8b", 0.0651, 0.4164, 0.008], ["B", "8b", 0.1477, 0.2545, 0.1053], ["B", "8b", 0.1634, 0.1003, 0.3171], ["B", "8b", 0.1807, 0.0325, 0.0514], ["B", "8b", 0.1896, 0.468, 0.0283], ["O", "4a", 0, 0.2388, 0.6625], ["O", "4a", 0, 0.4773, 0.0489], ["O", "8b", 0.0632, 0.3649, 0.8458], ["O", "8b", 0.0796, 0.3141, 0.1152], ["O", "8b", 0.122, 0.4874, 0.5133], ["O", "8b", 0.1423, 0.1435, 0.005], ["O", "8b", 0.1542, 0.0801, 0.4722], ["O", "8b", 0.1673, 0.0017, 0.217], ["O", "8b", 0.1705, 0.2205, 0.2653], ["O", "8b", 0.203, 0.3414, 0.0414], ["O", "8b", 0.2428, 0.4452, 0.5287], ["F", "4a", 0, 0.0852, 0.2951]], "relaxed_in": "PBE+D3", "starting_structure": "a measured one from the Crystallography Open Database", "before_relaxation": {"space_group": "Cmc2_1", "cell": {"a": 18.811, "b": 10.715, "c": 8.603}, "sites": [["Ba", "4a", 0, 0.0865, 0], ["Ba", "4a", 0, 0.3266, 0.3717], ["Ba", "8b", 0.1743, 0.2508, 0.7132], ["B", "4a", 0, 0.3301, 0.7835], ["B", "8b", 0.0645, 0.4166, 0.0134], ["B", "8b", 0.1469, 0.2542, 0.1118], ["B", "8b", 0.1617, 0.0993, 0.3238], ["B", "8b", 0.1805, 0.0322, 0.059], ["B", "8b", 0.1903, 0.4664, 0.0361], ["O", "4a", 0, 0.2413, 0.6697], ["O", "4a", 0, 0.4785, 0.0554], ["O", "8b", 0.0621, 0.3686, 0.8509], ["O", "8b", 0.079, 0.3133, 0.1162], ["O", "8b", 0.1223, 0.4896, 0.5211], ["O", "8b", 0.143, 0.1431, 0.0106], ["O", "8b", 0.1534, 0.0794, 0.4788], ["O", "8b", 0.1665, 0.0025, 0.2238], ["O", "8b", 0.168, 0.2201, 0.2725], ["O", "8b", 0.2033, 0.3413, 0.0495], ["O", "8b", 0.2431, 0.4474, 0.5357], ["F", "4a", 0, 0.0881, 0.2976]]}}, "values": {"volume_Å3_per_atom": 12.22, "density_g_per_cm3": 3.8, "formation_energy_eV_per_atom": -2.738, "band_gap_eV": 5.09, "least_direct_gap_eV": 5.09, "magnetic_order": "none"}, "measured": ["Measured at an unlisted temperature: a = 18.811 Å, b = 10.715 Å and c = 8.603 Å (Wu et al., Journal of the American Chemical Society, 2013; COD 4119492). The relaxed volume is 1.5% larger. In the measured cell, the relaxed fractional coordinates put every atom within 0.07 Å of its measured place."], "notes_on_the_results": {"notes": ["Relaxed Ba₄B₁₁O₂₀F: space group Cmc2_1, 72 atoms in the primitive cell, 12.22 Å³ per atom, 3.80 g/cm³", "Neighbours: Ba1 has 2 F at 2.56 Å and 9 O at 2.76 to 3.49 Å [3 more O at 3.76 to 3.79 Å]. Ba2 has 7 O (4 at 2.63 to 2.70 and 3 at 3.15 to 3.22 Å) and 1 F at 2.65 Å [4 more O at 3.54 Å]. Ba3 has 10 O at 2.71 to 3.32 Å [2 more O at 3.83 Å]. B1, B4 and B6 have 3 O at 1.35 to 1.41 Å. B2, B3 and B5 have 4 O at 1.44 to 1.51 Å. O1 has 1 B at 1.35 Å and 4 Ba (1 at 2.70, 2 at 3.32 and 1 at 3.35 Å). O2, O3, O7, O8 and O11 have 2 B at 1.37 to 1.51 Å (116 to 128° apart) and 1 Ba at 2.63 to 2.91 Å. O4 has 2 B at 1.44 and 1.46 Å (118° apart) and 2 Ba at 2.67 and 3.04 Å. O5 and O10 have 2 B at 1.37 to 1.51 Å (116 to 121° apart) and 2 Ba at 2.91 to 3.20 Å. O6 has 2 B at 1.45 and 1.48 Å (118° apart) and 2 Ba at 2.76 and 2.89 Å. O9 has 2 B at 1.37 and 1.50 Å (120° apart) and 1 Ba at 3.01 Å. F has 3 Ba (2 at 2.56 and 1 at 2.65 Å). The shortest Ba–B distance is 3.21 Å.", "DFT ends in this structure both from the starting structure and from a learned potential's guess.", "Formation energy: −2.738 eV per atom, from bcc Ba (space group Im-3m), α-rhombohedral B (space group R-3m), O₂ molecules and F₂ molecules.", "Magnetism: no moments survive from a start with parallel spins.", "Band gap (PBE+D3): 5.09 eV, direct, at Γ. The valence bands are as high at a point near k = (0.58, 0.06, 0.28), to within 0.01 eV. Here k is in the reciprocal axes of the conventional cell."]}, "run_times": {"this_calculation": ["The learned potential PET-MAD, first guess at the structure, which DFT may not use (72 atoms): 32 s on 4 vCPUs (AMD EPYC).", "PBE+D3 single point, 3 runs (72 atoms): from 23 s to 33 s (both of those: 16 k-points, spin-polarised) on 16 vCPUs, summing to 82 s.", "PBE+D3 relaxation, 2 runs (72 atoms): 21 s (8 k-points, 6 steps) and 32 s (16 k-points, 8 steps) on 16 vCPUs (AMD EPYC).", "PBE+D3 single point with band energies, 2 runs (72 atoms, 16 k-points): 35 s (bands at 14 k-points) and 46 s (bands at 40 k-points) on 16 vCPUs.", "s-dftd3, D3 dispersion energies at several volumes (72 atoms): 1 s on 4 vCPUs (AMD EPYC).", "Together these used 60 vCPU-minutes."]}}